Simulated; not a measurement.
{"formula": "CaC6", "space_group": "R-3m", "property": "shifts of the vibrations at Γ with pressure", "method": {"name": "harmonic modes at Γ, from force constants by perturbation theory in r²SCAN, in cells with 2% less and more volume, with the shape and atoms relaxed", "program": "The DFT code, with our own scripts for the modes and their slopes", "known_error": "In our only test on a metal, Sb, the slope was nearly twice the measured one, while in 14 insulators without moments, half of 62 measured slopes, all under 10 cm⁻¹ per GPa, were met within 0.4."}, "notes": ["A Grüneisen parameter is −d ln ν/d ln V, and a slope is that times the frequency over the bulk modulus, both at zero pressure and 0 K.", "In our tests, two codes' Grüneisen parameters differed by up to 0.15 for lines above 170 cm⁻¹, and mostly by up to 0.4 for those from 90 to 150, and none under 90 was compared. For a line near 90 cm⁻¹ that pressure softens fast, they were −5.9 and −4.4.", "In our tests on 20 non-magnetic metals in r²SCAN, 1.5 times the k-points along each axis changed the highest line's Grüneisen parameter by 3% or less in 18, and by 10 and 14% in the other two.", "The k-points can move a metal's low modes far: in our tests a denser mesh raised one by half in one metal, and made a large imaginary one real in another."], "caution": "Some of these results are doubtful; see the notes after them.", "values": {"highest_mode_slope_cm-1_per_GPa": 6.8, "highest_mode_gruneisen_parameter": 0.55, "least_gruneisen_parameter_of_modes_from_50_cm-1": -3.3, "modes": [{"frequency_cm-1": 105, "symmetry": "Eu", "allowed_in": "infrared", "gruneisen_parameter": -3.3, "slope_cm-1_per_GPa": -2.9, "kinetic_energy_and_motion": "Ca 60%, C 40%"}, {"frequency_cm-1": 332, "symmetry": "A2u", "allowed_in": "infrared", "gruneisen_parameter": 4.0, "slope_cm-1_per_GPa": 11.2, "kinetic_energy_and_motion": "Ca 64%, C 36%"}, {"frequency_cm-1": 440, "symmetry": "Eg", "allowed_in": "Raman", "gruneisen_parameter": 0.39, "slope_cm-1_per_GPa": 1.4, "kinetic_energy_and_motion": "C 100%"}, {"frequency_cm-1": 445, "symmetry": "Eu", "allowed_in": "infrared", "gruneisen_parameter": 0.56, "slope_cm-1_per_GPa": 2.1, "kinetic_energy_and_motion": "C 95%"}, {"frequency_cm-1": 647, "symmetry": "A2g", "allowed_in": "neither Raman nor infrared", "gruneisen_parameter": -0.08, "slope_cm-1_per_GPa": -0.4, "kinetic_energy_and_motion": "C 100%"}, {"frequency_cm-1": 989, "symmetry": "A1u", "allowed_in": "neither Raman nor infrared", "gruneisen_parameter": 0.1, "slope_cm-1_per_GPa": 0.9, "kinetic_energy_and_motion": "C 100%"}, {"frequency_cm-1": 1002, "symmetry": "A2g", "allowed_in": "neither Raman nor infrared", "gruneisen_parameter": 0.18, "slope_cm-1_per_GPa": 1.5, "kinetic_energy_and_motion": "C 100%"}, {"frequency_cm-1": 1124, "symmetry": "Eu", "allowed_in": "infrared", "gruneisen_parameter": 0.4, "slope_cm-1_per_GPa": 3.8, "kinetic_energy_and_motion": "C 100%; stretches C–C"}, {"frequency_cm-1": 1126, "symmetry": "Eg", "allowed_in": "Raman", "gruneisen_parameter": 0.35, "slope_cm-1_per_GPa": 3.4, "kinetic_energy_and_motion": "C 100%; stretches C–C"}, {"frequency_cm-1": 1403, "symmetry": "A1g", "allowed_in": "Raman", "gruneisen_parameter": 0.52, "slope_cm-1_per_GPa": 6.1, "kinetic_energy_and_motion": "C 100%; stretches C–C"}, {"frequency_cm-1": 1421, "symmetry": "A2u", "allowed_in": "infrared", "gruneisen_parameter": 0.56, "slope_cm-1_per_GPa": 6.7, "kinetic_energy_and_motion": "C 100%; stretches C–C"}, {"frequency_cm-1": 1474, "symmetry": "Eg", "allowed_in": "Raman", "gruneisen_parameter": 0.55, "slope_cm-1_per_GPa": 6.8, "kinetic_energy_and_motion": "C 100%; stretches C–C"}], "bulk_modulus_GPa": 119, "percent_change_of_axes_for_1_percent_of_volume": {"a": 0.11, "c": 0.78}}, "measured": ["Measured: bulk modulus 119 GPa (rhombohedral, 300 K, synchrotron x-ray diffraction in diamond-anvil cell)."], "structure": {"cell": {"a": 4.329, "c": 13.371}, "sites": [["Ca", "3a", 0, 0, 0], ["C", "18g", 0.3332, 0, 0.5]], "relaxed_in": "r²SCAN", "starting_structure": "a calculated one from the Materials Cloud three-dimensional crystals database, as copied in the data set Massive Atomic Diversity"}, "ground_state": {"method": "r²SCAN", "program": "dft", "energy_above_hull_meV_per_atom": 37, "magnetic_order": "none"}, "notes_on_the_results": {"notes": ["If it's really a metal, free electrons largely hide the infrared lines.", "A separate calculation of its harmonic spectrum, by frozen waves, found no imaginary mode at its own wavevectors."]}, "run_times": {"this_property": ["r²SCAN relaxation in a fixed cell, 5 runs (7 atoms, 1,600 k-points): from 6 s (1 step) to 10 s (3 steps) on 16 vCPUs (AMD EPYC), summing to 38 s.", "r²SCAN DFPT Γ-point phonons with their ground state, 3 runs (7 atoms, 1,600 k-points): 2.1 to 2.2 min each on 16 vCPUs (AMD EPYC), summing to 6.3 min.", "Together these used 1.9 vCPU-hours."]}}